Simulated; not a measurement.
{"material": "amorphous Ge₃₀P₁₀Se₆₀", "nominal_atomic_percent": {"Ge": 30.0, "P": 10.0, "Se": 60.0}, "how_its_cells_were_made": "A learned potential (a NEP) cooled 6 melts of about 100 atoms (starting temperature 1200 K) at 0.7 K/ps, under 0.3 GPa, and another, PET-MAD, annealed them. VASP, in r²SCAN+rVV10 without spin, then relaxed each glass's atoms and volume at 0 K. The melts were cooled under a load, which was chosen to bring six trial glasses near their measured densities. So fast a quench leaves more disorder than a real glass has, and the composition may really crystallise or unmix.", "cells": 6, "density": {"method": "The volume that VASP's r²SCAN+rVV10 gave after the learned potential's quench.", "known_error": "It was about 4% under the measured density in 32 chalcogenide glasses and films.", "g_per_cm3": 4.09}, "thermal_conductivity": {"method": "Calculated by the harmonic theory of Allen and Feldman, in r²SCAN+rVV10 without spin, by our plane-wave PAW DFT code. That relaxed each cell's atoms again at its volume, to 0.003 eV/Å, and found its force constants by perturbation theory, at 300 eV and Γ. They were interpolated to 4×4×4 wavevectors, with the long-ranged forces of the Born charges. Those forces are left out in cell 4, and the levels there are smeared by 0.05 eV. A mode's diffusivity sums its couplings to the others by the heat flux, and we gave that sum's delta function a Gaussian's standard deviation of 0.44 to 0.46 meV, which is four spacings of the lower half of the modes. The modes have Bose–Einstein statistics, and the structure is frozen at every temperature. Anharmonicity, the long free paths of sound waves, any electrons' heat and a film's interfaces are left out.", "known_error": "It usually reads low, and it failed its check on changes. For about 35 chalcogenide glasses and films at room temperature, it gave a median of about 0.75 of the measured value, and 0.6 to 1.15 for eight in ten. Most bulk selenides read about 0.7, as did Ge₂Sb₂Te₅, the best-measured film, while one laboratory's films and two Te-rich glasses mostly read high. It followed the changes among bulk Ge–Ga–Se glasses, but among like tellurides it did worse than assuming none. Other temperatures are unchecked, and many such glasses soften or crystallise below 600 K.", "numerical_tests": "In tests on about ten chalcogenide cells, another k-point moved the value at 300 K by up to 4%, and the recommended 500 eV by about 1% at most. Leaving out the Born charges' forces lowered it by 2 to 6%. VASP's force constants, with our own sum, gave 7% more in one cell. Twice the atoms moved GeSe₂'s by −1 ± 3%.", "at_300_k_w_per_m_k": 0.155, "its_standard_error_over_the_cells": 0.004, "by_cell_at_300_k_w_per_m_k": {"1": 0.162, "2": 0.162, "3": 0.163, "4": 0.152, "5": 0.152, "6": 0.141}, "thermal_diffusivity_at_300_k_mm2_per_s": 0.118, "by_temperature_w_per_m_k": {"100 K": 0.137, "150 K": 0.147, "200 K": 0.152, "250 K": 0.154, "300 K": 0.155, "400 K": 0.157, "500 K": 0.158, "600 K": 0.158}, "notes_on_the_results": {"cautions": ["Cell 4: Its response to a field was very uneven, or off by over 10% by the program's estimate, so it was run again without the field."]}}, "minimum_thermal_conductivity": {"method": "Cahill and Pohl's formula, for comparison, with the speeds of sound from Voigt's averages of VASP's r²SCAN+rVV10 elastic constants. For those a learned potential proposed how the ions follow a strain.", "known_error": "It reads high. For about 35 chalcogenides, the value at 300 K was a median 1.3 times the measured one, and 1.1 to 2.1 for eight in ten. Such cells' Young's moduli average about 14% under the measured ones, so the speeds are probably a little low.", "longitudinal_and_transverse_speeds_km_per_s": [2.4, 1.35], "at_300_k_w_per_m_k": 0.29, "at_high_temperature_w_per_m_k": 0.3}, "thermodynamics": {"method": "Our harmonic sums over the same r²SCAN+rVV10 modes of our DFT code, at constant volume.", "known_error": "They weren't checked against measurements. They leave out anharmonicity, expansion, the glass transition and the configurational entropy.", "heat_capacity_j_per_g_k": {"100 K": 0.221, "150 K": 0.271, "200 K": 0.298, "250 K": 0.313, "300 K": 0.322, "400 K": 0.331, "500 K": 0.336, "600 K": 0.339}, "vibrational_entropy_at_300_k_j_per_k_and_mole_of_atoms": 38.3, "zero_point_energy_mev_per_atom": 30.8}, "vibrations": {"method": "Our sums over the same harmonic r²SCAN+rVV10 modes and Allen–Feldman diffusivities of our DFT code, with the cells pooled. A participation ratio is 1 where all atoms share a mode's energy equally.", "known_error": "They weren't checked against measurements. In four cells of various glasses, VASP's wavenumbers agreed within about 5 cm⁻¹ (root mean square). So small a cell describes the lowest band poorly, and overstates a localised mode's participation ratio.", "columns": ["per cent of the modes", "their mean diffusivity in mm²/s", "per cent of the conductivity at 300 K", "their mean participation ratio at Γ", "per cent of the infrared intensity at Γ, by the Born charges of cells 1, 2, 3, 5 and 6"], "by_wavenumber_per_cm": {"0 to 50": [13.4, 0.328, 39.9, 0.43, 0.6], "50 to 100": [24.9, 0.17, 38.0, 0.43, 4.2], "100 to 150": [15.1, 0.085, 11.4, 0.36, 5.2], "150 to 200": [8.5, 0.027, 2.0, 0.15, 10.6], "200 to 250": [10.6, 0.022, 1.9, 0.12, 26.6], "250 to 300": [13.6, 0.049, 5.2, 0.18, 36.5], "300 to 350": [8.6, 0.023, 1.5, 0.11, 11.0], "350 to 400": [4.0, 0.004, 0.1, 0.03, 4.0], "400 to 450": [0.9, 0.001, 0.0, 0.02, 1.1], "450 to 500": [0.3, 0.0, 0.0, 0.02, 0.4]}}, "dielectric_response": {"method": "Perturbation theory in r²SCAN+rVV10 by our DFT code, on one shifted k-point, with the ions' part from the harmonic modes at Γ. One soft mode can dominate that part in a cell, so these are medians over cells 1, 2, 3, 5 and 6.", "known_error": "These weren't checked against measurements, and defect levels in a quenched cell's gap can inflate them. In 99 chalcogenide cells the electronic constant was a median 6% above that of a method in VASP, and the static one 9%. In cells 3 and 5, the program warned that the k-points may be too few for this response.", "electronic_dielectric_constant": 6.78, "static_dielectric_constant": 9.74, "mean_born_charges_e": {"Ge": 2.27, "P": 0.61, "Se": -1.23}}, "run_times": ["r²SCAN+rVV10 relaxation, perturbation theory with a field and Allen–Feldman sums in our DFT code, 6 runs (100 atoms): 836 to 1,016 s each on 16 vCPUs (AMD EPYC).", "r²SCAN+rVV10 relaxation, perturbation theory and Allen–Feldman sums in our DFT code (100 atoms): 821 s on 16 vCPUs (AMD EPYC)."]}